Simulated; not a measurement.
{"formula": "Cs2BaCd2S4", "space_group": "C2/m", "property": "orbital make-up of the electronic states", "method": {"name": "r²SCAN+rVV10, with Löwdin's projections of the states", "program": "our DFT code", "known_error": "In our tests on 61 crystals, our DFT code and VASP agreed within 0.05 eV on a centre and 1 point on a share nine times in ten, but another choice of orbitals often changes a share by 10 to 60% of itself, and typically moves a centre by 0.1 eV, or by 0.3 for an early metal's d and 0.7 for a metal's p."}, "notes": ["Our DFT code projects the states on free atoms' orbitals, made orthogonal by Löwdin's method, and our own script averages over energy, so counts and shares are approximate.", "A shell's centre is the mean energy of the middle 80% of its filled states, over all its element's atoms, and its marks are the means around their 10% and 90% points. Its count includes its share of the bonds, so a formally empty shell has one too.", "In our tests against measurement (in arXiv:1505.05245 and arXiv:2007.11150), r²SCAN put the d states of Zn and Cd 1.6 to 3.2 eV too high.", "Energies are from the valence-band top, and states are counted down to −17 eV. A shell may have gaps between its marks, so its centre is a mean and needn't be a level. Weight in a distant band can pull a mark far out, and the centre too.", "The shares of the highest filled and the lowest empty state are means over any states that are degenerate with them. Those within 0.3 eV can differ, since a flatter band nearby can outweigh that state.", "The empty d shell of Ba is projected on for the shares, and not for the counts.", "The empty d shell of Cs isn't projected on, so the other atoms' shares take in part of that weight.", "The d shell of Ba is wide enough to take in part of the neighbours' states, so its weight in the filled states can be too high.", "These states are calculated without spin–orbit coupling, which would split Ba 5p and Cs 5p.", "The remaining notes are on the crystal's structure and ground state.", "The gap in r²SCAN+rVV10 is typically 20 to 30% too narrow, by our tests."], "caution": "Some of these results are doubtful; see the notes after them.", "values": {"filled_shells": {"Cs 5p": {"electrons_per_atom": 6.0, "centre_eV": -7.9, "lower_mark_eV": -8.2, "upper_mark_eV": -7.6}, "Ba 5p": {"electrons_per_atom": 6.0, "centre_eV": -11.72, "lower_mark_eV": -12.5, "upper_mark_eV": -10.4}, "Cd 4d": {"electrons_per_atom": 10.0, "centre_eV": -7.77, "lower_mark_eV": -8.1, "upper_mark_eV": -7.5}, "S 3p": {"electrons_per_atom": 5.3, "centre_eV": -1.35, "lower_mark_eV": -3.7, "upper_mark_eV": -0.3}}, "shares_within_0.3_eV_of_the_valence_band_top_percent": {"S 3p": 92, "Ba 5d": 2, "Cd 4d": 1, "the rest": 5}, "shares_within_0.3_eV_of_the_conduction_band_bottom_percent": {"S 3p": 16, "Ba 5d": 6, "the rest": 78}, "shares_of_the_highest_filled_state_percent": {"S 3p": 94, "Cd 4d": 1, "the rest": 5}, "shares_of_the_lowest_empty_state_percent": {"S 3p": 11, "Ba 5d": 6, "the rest": 82}}, "structure": {"cell": {"a": 16.767, "b": 4.356, "c": 8.27, "beta": 110.31}, "sites": [["Cs", "4i", 0.1266, 0, 0.542], ["Ba", "2a", 0, 0, 0], ["Cd", "4i", 0.3283, 0, 0.0274], ["S", "4i", 0.2075, 0, 0.1626], ["S", "4i", 0.4733, 0, 0.244]], "relaxed_in": "r²SCAN+rVV10", "starting_structure": "a calculated one from the Alexandria database"}, "ground_state": {"method": "r²SCAN+rVV10", "program": "our DFT code", "energy_above_hull_meV_per_atom": 11, "magnetic_order": "none"}, "notes_on_the_results": {"notes": ["The highest energy at which Cs 5p holds most of the states is −8.06 eV, with no empty range between that and the next filled states. The highest energy at which Ba 5p holds most of the states is −11.36 eV, and the next band begins 0.05 eV above that.", "The rest of the states lies in shells that aren't named, such as most elements' outer s, or in no orbital, as between the atoms. At the conduction-band bottom it is so large that the named shells are a poor description. Most metals' empty p shells aren't projected on, so their neighbours' counts and shares take in part of that weight."]}, "run_times": {"this_property": ["Our DFT code, r²SCAN+rVV10 single point with density of states, 2 runs (9 atoms, 144 k-points, 1,183-point k-mesh for the density of states): 51 to 66 s each on 16 vCPUs (Intel Xeon).", "Of these, the runs added for the analysis of the shells (methods run: r²SCAN+rVV10) used 18 vCPU-minutes.", "Of these, the runs added for the analysis of the band edges (methods run: r²SCAN+rVV10) used 14 vCPU-minutes.", "A calculation may also rest on runs that weren't added for it."]}}